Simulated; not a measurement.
{"formula": "VPd6Zn", "space_group": "P4/mmm", "property": "magnetic ground state among collinear orders", "method": {"name": "r²SCAN", "program": "dft", "known_error": "On metals of V to Ni other than oxides and halides in our tests, it told rightly whether a magnet has a net moment or is an antiferromagnet in 82 of 96, made strong magnets' net moments 14% too large on average, and gave moments to 13 of 22 that have no magnetic order. Its competing phases and elements may have used any of our builds. Put on one zero, their energies agreed within 0.13 meV per atom in nine of ten, but about one magnetic run in fifty ended in another state."}, "notes": ["The moments are spins alone, and a site's is that within a sphere whose radius is about 0.4 of its atom's shortest bond.", "Plain r²SCAN's moments in the antiferromagnetic metals that we tested were about right where the measured ones are large, but 1 to 2 μB too high where those are about 2 μB or less. Plain r²SCAN also gives moments, small or large, to many metals that have no magnetic order."], "caution": "Some of these results are doubtful; see the notes after them.", "structure": {"cell": {"a": 3.869, "c": 7.729}, "sites": [["V", "1a", 0, 0, 0], ["Pd", "1c", 0.5, 0.5, 0], ["Pd", "1d", 0.5, 0.5, 0.5], ["Pd", "4i", 0, 0.5, 0.2451], ["Zn", "1b", 0, 0, 0.5]], "relaxed_in": "r²SCAN", "starting_structure": "a calculated one from the Alexandria database"}, "values": {"magnetic_order": "antiferromagnetic", "kind_of_order_is_decided_in_this_method": true, "net_moment_μB_per_formula_unit": 0.0, "site_moments_μB": {"V": [1.28, -1.28]}, "list_of_orders": [{"order": "the ground state's order (spins opposed in all of the V–V pairs at 3.87 Å and all at 7.72 Å)", "energy_meV_per_magnetic_atom": -43}, {"order": "spins opposed in all of the V–V pairs at 3.87 Å and none at 7.72 Å", "energy_meV_per_magnetic_atom": -40}, {"order": "spins opposed in none of the V–V pairs at 3.87 Å and all at 7.72 Å (0.9 μB on V)", "energy_meV_per_magnetic_atom": -0.6}, {"order": "parallel spins (0.7 μB on V)", "energy_meV_per_magnetic_atom": 0}]}, "ground_state": {"method": "r²SCAN", "program": "dft", "energy_above_hull_meV_per_atom": 0}, "notes_on_the_results": {"notes": ["By their coarse meshes of k-points, the list's energies can be several meV off.", "Spins are opposed in all of the V–V pairs at 3.87 Å and in none at 5.47 Å. The spins form alternating (111) layers, 2.6 Å apart.", "This is the lowest state found from seven collinear starts. The list's distances and energies, per V, are from rougher runs with fewer k-points, on the structure relaxed from parallel spins. With the two compared states relaxed and with the full k-points, this state lies 47 meV per V below parallel spins. The list leaves out further states, from +10.8 up."]}}